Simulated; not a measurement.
{"formula": "CeYH2Cl4", "space_group": "P-6m2", "property": "band gap", "method": {"name": "HSE06, without phonons or spin–orbit coupling", "program": "dft", "known_error": "We have no test on such magnets, and in our tests on 44 magnetic insulators of 3d metals HSE06 missed the measured gap by 0.7 eV on average."}, "notes": ["Whether the gap is direct is judged in the zone of the magnetic cell, which is 4 times as large as the crystal's primitive cell and folds its bands.", "The remaining notes are on the crystal's structure and ground state.", "r²SCAN leaves the 4f electron of trivalent Ce at the Fermi level, which can make an insulator a metal. A partly filled 4f shell has several states in r²SCAN, and a calculation can end in one that is up to 0.1 eV per atom above the lowest.", "r²SCAN+rVV10 can choose the wrong magnetic order, or give one to a crystal that really has none."], "caution": "The crystal's structure or ground state is in some doubt; see the notes after the results.", "structure": {"cell": {"a": 3.848, "c": 12.921}, "sites": [["Ce", "1a", 0, 0, 0], ["Y", "1b", 0, 0, 0.5], ["H", "1c", "1/3", "2/3", 0], ["H", "1f", "2/3", "1/3", 0.5], ["Cl", "2h", "1/3", "2/3", 0.3673], ["Cl", "2i", "2/3", "1/3", 0.1407]], "relaxed_in": "r²SCAN+rVV10", "starting_structure": "a calculated one from the Open Quantum Materials Database"}, "values": {"band_gap_eV": 4.14, "gap_type": "indirect, but nearly direct", "least_direct_gap_eV": 4.16}, "ground_state": {"method": "r²SCAN+rVV10", "program": "dft", "energy_above_hull_meV_per_atom": 22, "band_gap_eV": 0.93, "magnetic_order": "antiferromagnetic", "kind_of_order_is_decided_in_this_method": false}, "notes_on_the_results": {"notes": ["The remaining notes are on the crystal's structure and ground state.", "The magnetic order is undecided, since the states that were compared may fill their orbitals differently."]}, "run_times": {"this_property": ["HSE06 single point with band energies, with its SCF unconverged (32 atoms, 15 k-points, bands at 5 k-points, spin-polarised): 1.9 min on 32 vCPUs (Intel Xeon).", "HSE06 single point with band energies (32 atoms, 15 k-points, bands at 5 k-points, spin-polarised): 10 min on 32 vCPUs (Intel Xeon).", "Together these used 6.3 vCPU-hours."]}}